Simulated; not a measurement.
{"formula": "BaAgCuCl5", "space_group": "C2/c", "property": "magnetic ground state among collinear orders", "method": {"name": "r²SCAN+U+rVV10 (U = 3 eV on Cu)", "program": "dft", "known_error": "It can choose the wrong order, or give one to a crystal that really has none, and on three antiferromagnets of divalent Cu in our tests, r²SCAN with a U made the strongest coupling 1.3 to 1.9 times the measured one. Its competing phases and elements may have used any of our builds. Put on one zero, their energies agreed within 0.13 meV per atom in nine of ten, but about one magnetic run in fifty ended in another state."}, "notes": ["The moments are spins alone, and a site's is that within a sphere whose radius is about 0.4 of its atom's shortest bond.", "A label such as Cl2 counts that element's sites, in the structure's order."], "caution": "Some of these results are doubtful; see the notes after them.", "values": {"magnetic_order": "antiferromagnetic", "kind_of_order_is_decided_in_this_method": false, "net_moment_μB_per_formula_unit": 0.0, "site_moments_μB": {"Cu": [0.37, -0.37], "Cl2": [0.04, -0.04], "Cl3": [0.05, -0.05]}, "list_of_orders": [{"order": "the ground state's order (spins opposed in all of the Cu–Cu pairs at 5.25 Å and all at 5.97 Å)", "energy_meV_per_magnetic_atom": -6.0}, {"order": "spins opposed in all of the Cu–Cu pairs at 5.25 Å and none at 5.97 Å (0.1 μB on Ag)", "energy_meV_per_magnetic_atom": -5.1}, {"order": "spins opposed in half of the Cu–Cu pairs at 5.25 Å and all at 5.97 Å (0.1 μB on Ag)", "energy_meV_per_magnetic_atom": -3.1}, {"order": "spins opposed in none of the Cu–Cu pairs at 5.25 Å and all at 5.97 Å", "energy_meV_per_magnetic_atom": -2.0}, {"order": "parallel spins (0.2 μB on Ag)", "energy_meV_per_magnetic_atom": 0}]}, "structure": {"cell": {"a": 8.162, "b": 12.342, "c": 8.791, "beta": 111.2}, "sites": [["Ag", "4a", 0, 0, 0], ["Ba", "4e", 0, 0.341, 0.25], ["Cu", "4e", 0, 0.6635, 0.25], ["Cl", "4e", 0, 0.0882, 0.25], ["Cl", "8f", 0.1009, 0.2219, 0.6029], ["Cl", "8f", 0.1688, 0.4471, 0.9531]], "relaxed_in": "r²SCAN+U+rVV10 (U = 3 eV on Cu)", "starting_structure": "a calculated one from the Alexandria database"}, "ground_state": {"method": "r²SCAN+U+rVV10", "program": "dft", "energy_above_hull_meV_per_atom": 64}, "notes_on_the_results": {"notes": ["By their coarse meshes of k-points, the list's energies can be several meV off.", "The magnetic order is undecided, since the lowest states are too close to rank with confidence. One of them has a net moment of 1.0 μB per formula unit, and the values are for another. Spins are opposed in all of the Cu–Cu pairs at 5.25 Å and in all at 5.97 Å. The spins form alternating (001) layers, 4.1 Å apart.", "This is the lowest state found from ten collinear starts. The list's distances and energies, per Cu, are from rougher runs with fewer k-points, on the structure relaxed from parallel spins. With the full k-points, and relaxed only where that promised a gain, this state lies 3.1 meV per Cu below parallel spins. Relaxing this order promised next to no gain, so its structure is the one to which the parallel start relaxed. The list leaves out the state without moments, which lies at +81.", "The electrons with a U may settle in several states, and this is the lowest that a search found in this cell.", "The crystal comes out as a metal with its U, which suits insulators: a U favours moments, and an order of charges or orbitals that would open a gap can be missed."]}}